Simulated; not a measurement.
{"formula": "MnFe2SnC", "space_group": "C2/m", "property": "Bader charges", "method": {"name": "r²SCAN, with Bader's analysis of the density", "program": "our DFT code", "known_error": "In our tests on over 100 crystals, our DFT code's and VASP's mean charges of an element differed by 0.01 e in the median, and by about 0.3 e at most, in perchlorates, where our DFT code's match a calculation with all the electrons."}, "notes": ["A Bader charge is not an oxidation state: in a salt it's usually smaller, and in an alloy it also counts how the atoms share the space.", "Our own script averages the atoms' charges, and gives any maximum of the density on a bond between two like atoms of a non-metal or metalloid to those atoms.", "Electrons between the atoms, as in an electride, count as an atom's unless the density has a maximum there.", "The values leave out spin–orbit coupling.", "The remaining notes are on the crystal's structure and ground state.", "r²SCAN puts the magnetic metals Cr, Fe and Co too low in energy beside many of their compounds, so one that has been made can seem unstable, most of all where that element is among its competing phases. r²SCAN puts grey tin, the reference for Sn, about 0.1 eV per atom too far below white tin, the metal (against the real difference in Mehl et al., arXiv:2010.07168). So a metal's formation energy can be about 0.1 eV too high for each Sn atom, as our fit to measured intermetallics also finds, with a wide scatter. That changes its energy above the hull only where elemental Sn is a competing phase.", "r²SCAN can give a metal moments that are too large, or that the real one lacks, and can choose the wrong order."], "structure": {"cell": {"a": 5.652, "b": 5.543, "c": 4.038, "beta": 93.14}, "sites": [["Mn", "2a", 0, 0, 0], ["Fe", "4f", 0.25, 0.25, 0.5], ["Sn", "2b", 0, 0.5, 0], ["C", "2c", 0, 0, 0.5]], "relaxed_in": "r²SCAN", "starting_structure": "a calculated one from the Alexandria database"}, "values": {"mean_charges_e": {"Mn": 0.71, "Fe": 0.49, "Sn": -0.17, "C": -1.52}, "mean_basin_volumes_Å3": {"Mn": 10.8, "Fe": 11.2, "Sn": 20.0, "C": 10.0}}, "ground_state": {"method": "r²SCAN", "program": "our DFT code", "energy_above_hull_meV_per_atom": 90, "magnetic_order": "antiferromagnetic"}, "notes_on_the_results": {"notes": ["The remaining notes are on the crystal's structure and ground state.", "The crystal's relaxation began in space group P4/mmm with 5 atoms in the primitive cell, and didn't keep that symmetry."]}, "run_times": {"this_property": ["Our DFT code, r²SCAN single point with Bader charges (10 atoms, 9×9×9 k-mesh, spin-polarised): 60 s on 16 vCPUs (AMD EPYC)."]}}